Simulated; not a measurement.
{"formula": "La2SnO2S3", "space_group": "Pnma", "property": "refractive index and optical absorption", "method": {"name": "r²SCAN by independent particles, moved to HSE06's gap, without excitons, local fields, phonons or spin–orbit coupling", "program": "dft", "known_error": "In our tests on 54 crystals with direct gaps over 1.2 eV, it missed the refractive index measured below the gap by 3% on average, while Abbe numbers were about a quarter too high, and absorption near the edge was often only half the measured."}, "notes": ["r²SCAN misplaces the f levels of La, so the transitions from or to them are unreliable.", "The onsets share the error of HSE06's gap. In our tests on 150 semiconductors to which it gave 1 to 4 eV, HSE06 missed the measured gap by 0.3 eV on average, and was up to about 1 eV too narrow in ionic ones.", "The remaining notes are on the crystal's structure and ground state.", "The gap in r²SCAN is typically 20 to 30% too narrow, by our tests."], "structure": {"cell": {"a": 5.895, "b": 19.173, "c": 5.882}, "sites": [["La", "8d", 0.248, 0.063, 0.0017], ["Sn", "4c", 0.3462, 0.25, 0.4294], ["O", "8d", 0.0007, 0.0004, 0.7487], ["S", "4c", 0.2574, 0.25, 0.0186], ["S", "8d", 0.2437, 0.1339, 0.5128]], "relaxed_in": "r²SCAN", "starting_structure": "a calculated one from the Materials Project"}, "values": {"refractive_index_at_long_wavelengths": 2.37, "electronic_permittivity": 5.62, "refractive_index_at_589_nm": 2.49, "refractive_index_at_589_nm_by_polarisation": {"along a": 2.45, "along b": 2.61, "along c": 2.4}, "birefringence_at_long_wavelengths": 0.159, "birefringence_at_589_nm": 0.208, "abbe_number": 14, "onset_of_direct_absorption_at_1_per_μm_eV": 2.91, "onset_above_band_gap_eV": 0.07, "onset_of_direct_absorption_at_10_per_μm_eV": 3.77, "direct_absorption_at_589_nm_per_μm": 0, "efficiency_of_an_ideal_solar_cell_0.5_μm_thick_by_direct_absorption_percent": 5.5}, "ground_state": {"method": "r²SCAN", "program": "dft", "energy_above_hull_meV_per_atom": 0, "magnetic_order": "none"}, "notes_on_the_results": {"notes": ["Every transition is moved up by 0.69 eV, which makes the least direct gap 2.84 eV, as in HSE06. That is also its band gap.", "The transition across r²SCAN's least direct gap, at Γ, is allowed: its Kane energy 2|p|²/m is 1.4 eV, as a mean over polarisations (2.3 along a, 0.00 along b and 1.9 along c). That is summed over the 2 transitions within about 0.03 eV of the lowest.", "Some polarisation reaches 1 per μm at 2.87 eV, and at 3.00 eV all of them do, a spread of 0.13 eV. By axis, it is first reached at 2.88 eV along a, 3.00 eV along b and 2.87 eV along c.", "Up to 10 eV, the mean ε₂, smoothed, has peaks of 3.9 at 4.5 eV, 8.9 at 6.1 eV and 9.4 at 7.0 eV.", "Sunlight (AM1.5G) offers 2.8 mA/cm² above the band gap of 2.84 eV, of which a film 500 nm thick on a mirror, with no reflection at its front, absorbs 2.4. With only the radiative loss of a perfect absorber with that gap, a film's efficiency would be 5.5%."]}, "run_times": {"this_property": ["HSE06 single point with band energies (32 atoms, 18 k-points, bands at 2 k-points): 6.5 min on 32 vCPUs (AMD EPYC).", "r²SCAN single point with independent-particle optics (32 atoms, 32 k-points, 222 empty bands): 11 min on 16 vCPUs (AMD EPYC).", "r²SCAN single point with independent-particle optics (32 atoms, 32 k-points, 1 k-point for the optics, 148 empty bands): 41 s on 4 vCPUs (AMD EPYC).", "Together these used 6.3 vCPU-hours."]}}